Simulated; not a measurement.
{"material": "Fd-3m LaRu₂(100) on P6₃/mmc NiSb(10-10)", "family": "joints between two conductors", "design": {"substrate": "NiSb", "film": "LaRu2", "fit": 1}, "method": "One abrupt interface between two stoichiometric slabs in vacuum, at 0 K, with the film strained to the substrate. Indices are on the axes of each space group's standard setting. Each crystal was relaxed beforehand in r²SCAN+rVV10 in VASP. The learned potential PET-MAD ranked its faces and endings, and with D3 chose the arrangement, and but for magnetic metals and some other magnets set the film's thinning and inner displacements and each slab's far face, which DFT holds as they are. r²SCAN+rVV10 in our DFT code (PAW, 480 eV, dipole correction) relaxed up to 6 Å on each side of the interface, and the same atoms of each slab alone, for up to three pairs of endings. The values are those of the pair with the highest work of separation less the cost of its two cuts, which is the potential's less what the bare slabs gain in DFT.", "check_against_measurements": {"summary": "The works were compared with published values for 30 pairs. The 6 pairs of solid elements, whose values rest on estimated surface energies, were 0.27 J/m² off (root mean square), but the 24 of a metal on a carbide, nitride or boride, mostly measured as liquid drops and then raised by 28% (the median by which the solid metals' calculated surface energies exceed their liquids' measured surface tensions), were 1.3 J/m² too high on average, and their differences hardly beat predicting none (1.15 against 1.26 J/m²). The work functions of 41 faces, nearly all of elements, were 0.31 eV off, and 0.11 eV too low on average. Works between other compounds, and the distance, are unchecked. About a fifth of the library was added after this comparison: most of its magnets, ordered alloys and semimetals, every crystal of over 24 atoms, and those with Pr, Nd or a noble gas.", "properties": {"work of separation": {"bar": "missed, with an error in a change of 1.18 J/m², against a bar of 0.45 and 1.44 for predicting no change", "least_change_taken_as_resolved": "1.45 J/m²"}, "contact potential": {"bar": "missed, with an error in a change of 0.41 eV, against a bar of 0.30 and 0.82 for predicting no change", "least_change_taken_as_resolved": "0.45 eV"}}}, "warnings": ["Nothing tests how far the two crystals would react in time, or whether this interface could be grown. Other faces, endings or oxygen contents can give very different values."], "caution": "Some of these results are doubtful; see the notes after them.", "substrate": {"formula": "NiSb", "space_group": "P6_3/mmc", "lattice_lengths_A": [3.915, 3.915, 5.102], "face": "(10-10)", "cells_in_the_ending": 1, "outer_planes_before_relaxing": "Sb, Ni₂ at 1.1 Å, Sb at 2.3 Å", "on_the_relaxed_bare_face": "each element's outermost atom lies at a depth of 0.0 Å for Sb and 1.2 Å for Ni", "bare_work_function_eV": 4.74}, "film": {"formula": "LaRu2", "space_group": "Fd-3m", "lattice_lengths_A": [7.657, 7.657, 7.657], "face": "(100)", "cells_in_the_ending": 1, "outer_planes_before_relaxing": "Ru₂, La at 1.0 Å, Ru₂ at 1.9 Å, La at 2.9 Å", "on_the_relaxed_bare_face": "each element's outermost atom lies at a depth of 0.0 Å for La and 0.1 Å for Ru", "note": "The lattice lengths are the unstrained crystal's, and the bare levels the strained film's.", "bare_work_function_eV": 3.74}, "fit": "4 cells of LaRu₂(100) on 6 of NiSb(10-10), with [001] along [1-210], in 119.8 Å² and 180 atoms; the film is strained by +2.2% and −0.1% in the plane and −2.2% along its normal", "values": {"work_of_separation_J_per_m2": 2.51, "shortest_distance_across_A": 2.55, "contact_potential_eV": -1.01}, "standard_errors": {}, "definitions": {"work_of_separation_J_per_m2": "The energy to part the interface into two relaxed slabs, with the film still strained.", "shortest_distance_across_A": "The shortest distance between an atom of the substrate and one of the film.", "contact_potential_eV": "The film's work function less the substrate's, on the bare faces that join."}, "search": ["the learned potential PET-MAD, with D3's dispersion, relaxed 30 placings of 3 pairs of endings, and has a work of separation of 2.67 J/m² for this one", "NiSb ends, before relaxing and in one cell of its face, in Sb, Ni₂ at 1.1 Å, Sb at 2.3 Å", "LaRu₂ ends, before relaxing and in one cell of its face, in Ru₂, La at 1.0 Å, Ru₂ at 1.9 Å, La at 2.9 Å"], "other_endings": ["in the same DFT with LaRu₂ ending in La, Ru₂ at 1.0 Å, La at 1.9 Å, Ru₂ at 2.9 Å, which ranks 0.17 J/m² behind: contact potential −2.03 eV and work of separation 2.27 J/m², with a bare work function of 2.71 eV for LaRu₂ and Ru–Sb nearest across (its joined cell's furthest atom, of La, moved 2.00 Å; less sure, for a rearranged joined cell, a rearranged bare slab and the start of a reaction or of mixing)", "in the same DFT with LaRu₂ ending in Ru, La at 1.0 Å, Ru₂ at 1.9 Å, La at 2.9 Å (the cut goes through a plane of Ru₂, and leaves it partly filled, with Ru), which ranks 0.39 J/m² behind: contact potential −1.32 eV and work of separation 2.27 J/m², with a bare work function of 3.42 eV for LaRu₂ and Ru–Ni nearest across (its joined cell's furthest atom, of La, moved 2.26 Å; less sure, for a rearranged joined cell, a rearranged bare slab and the start of a reaction or of mixing)"], "bonding": "shortest distance across 2.55 Å (Ru–Ni, the film's atom first); contacts within 1.17 times their covalent radii and 0.7 Å of both atoms' shortest: Ru–Ni 11.7 per nm² at 2.55–2.86 Å, Ru–Sb 16.7 per nm² at 2.58–3.08 Å, La–Sb 6.7 per nm² at 3.11–3.41 Å, La–Ni 3.3 per nm² at 3.11–3.32 Å", "structure": {"cell_A": [[7.83, 0.0, 0.0], [0.0, 15.305, 0.0], [0.0, 0.0, 40.32]], "symbols": "Sb Ni Ni Sb Sb Ni Ni Sb Sb Ni Ni Sb Sb Ni Ni Sb Sb Ni Ni Sb Sb Ni Ni Sb Sb Ni Ni Sb Sb Ni Ni Sb Sb Ni Ni Sb Sb Ni Ni Sb Sb Ni Ni Sb Sb Ni Ni Sb Sb Ni Ni Sb Sb Ni Ni Sb Sb Ni Ni Sb Sb Ni Ni Sb Sb Ni Ni Sb Sb Ni Ni Sb Sb Ni Ni Sb Sb Ni Ni Sb Sb Ni Ni Sb Sb Ni Ni Sb Sb Ni Ni Sb Sb Ni Ni Sb La Ru Ru La Ru Ru La Ru Ru La Ru Ru La Ru Ru La Ru Ru La Ru Ru La Ru Ru La Ru Ru La Ru Ru La Ru Ru La Ru Ru La Ru Ru La Ru Ru La Ru Ru La Ru Ru La Ru Ru La Ru Ru La Ru Ru La Ru Ru La Ru Ru La Ru Ru La Ru Ru La Ru Ru La Ru Ru La Ru Ru La Ru Ru La Ru Ru", "substrate_atoms": 96, "positions_from_the_learned_potential_A": [[0.0, 1.27, 7.11], [1.96, 0.03, 8.27], [1.96, 2.52, 8.27], [3.91, 3.83, 9.19], [1.96, 1.28, 10.47], [3.91, 15.3, 11.54], [3.92, 2.56, 11.54], [1.96, 3.83, 12.66], [0.0, 1.28, 13.79], [1.95, 15.28, 14.89], [1.96, 2.55, 14.92], [3.91, 3.83, 16.03], [1.97, 1.19, 17.12], [0.02, 15.26, 18.33], [0.08, 2.47, 18.27], [1.92, 3.98, 19.17], [0.0, 6.38, 7.11], [1.96, 5.13, 8.27], [1.96, 7.62, 8.27], [3.91, 8.93, 9.19], [1.96, 6.38, 10.47], [3.91, 5.09, 11.54], [3.92, 7.66, 11.54], [1.96, 8.93, 12.66], [0.0, 6.38, 13.79], [1.95, 5.11, 14.91], [1.94, 7.67, 14.91], [3.92, 8.93, 16.0], [1.92, 6.43, 17.17], [7.75, 5.17, 18.28], [7.8, 7.72, 18.33], [2.13, 8.85, 19.33], [0.0, 11.48, 7.11], [1.96, 10.23, 8.27], [1.96, 12.72, 8.27], [3.91, 14.03, 9.19], [1.96, 11.48, 10.47], [3.91, 10.2, 11.54], [3.92, 12.76, 11.54], [1.96, 14.03, 12.66], [0.0, 11.48, 13.79], [1.95, 10.2, 14.93], [1.95, 12.74, 14.91], [3.91, 14.01, 16.01], [1.94, 11.46, 17.19], [7.83, 10.29, 18.5], [7.82, 12.78, 18.25], [1.9, 13.81, 19.7], [3.92, 1.27, 7.11], [5.87, 0.03, 8.27], [5.87, 2.52, 8.27], [7.83, 3.83, 9.19], [5.87, 1.28, 10.47], [7.83, 15.3, 11.54], [0.0, 2.56, 11.54], [5.87, 3.83, 12.66], [3.91, 1.28, 13.79], [5.88, 15.29, 14.9], [5.88, 2.54, 14.93], [0.0, 3.82, 16.04], [5.9, 1.2, 17.18], [3.91, 15.27, 18.23], [3.89, 2.51, 18.24], [5.9, 3.65, 19.17], [3.92, 6.38, 7.11], [5.87, 5.13, 8.27], [5.87, 7.62, 8.27], [7.83, 8.93, 9.19], [5.87, 6.38, 10.47], [7.83, 5.09, 11.54], [0.0, 7.66, 11.54], [5.87, 8.93, 12.66], [3.91, 6.38, 13.79], [5.87, 5.1, 14.92], [5.89, 7.67, 14.89], [7.82, 8.99, 16.12], [5.89, 6.44, 17.11], [3.93, 5.13, 18.24], [3.97, 7.66, 18.21], [5.88, 9.12, 19.73], [3.92, 11.48, 7.11], [5.87, 10.23, 8.27], [5.87, 12.72, 8.27], [7.83, 14.03, 9.19], [5.87, 11.48, 10.47], [7.83, 10.2, 11.54], [0.0, 12.76, 11.54], [5.87, 14.03, 12.66], [3.91, 11.48, 13.79], [5.88, 10.21, 14.92], [5.87, 12.75, 14.92], [0.0, 14.02, 16.05], [5.88, 11.48, 17.19], [3.98, 10.2, 18.23], [3.82, 12.74, 18.25], [5.7, 13.97, 19.43], [7.14, 3.03, 33.21], [0.91, 14.26, 31.98], [6.9, 0.79, 32.0], [2.0, 1.9, 31.3], [0.88, 4.63, 30.38], [6.88, 2.87, 30.25], [0.03, 15.3, 29.3], [1.05, 2.8, 28.38], [2.93, 0.98, 28.39], [5.88, 1.91, 27.51], [0.97, 0.93, 26.5], [2.97, 2.9, 26.5], [0.01, 3.82, 25.6], [0.84, 14.23, 24.48], [6.92, 0.77, 24.62], [2.0, 1.67, 23.67], [5.02, 1.04, 22.94], [6.78, 2.93, 22.97], [7.52, 0.28, 21.43], [0.94, 2.88, 21.28], [2.14, 1.23, 19.81], [7.14, 10.68, 33.21], [0.91, 6.61, 31.98], [6.9, 8.44, 32.0], [2.0, 9.55, 31.3], [0.88, 12.28, 30.38], [6.88, 10.52, 30.25], [0.03, 7.65, 29.3], [1.05, 10.45, 28.38], [2.93, 8.64, 28.39], [5.88, 9.56, 27.51], [0.97, 8.58, 26.5], [2.97, 10.55, 26.5], [7.82, 11.47, 25.45], [0.93, 6.87, 24.61], [6.95, 8.63, 24.48], [2.01, 9.67, 23.51], [4.98, 8.76, 22.65], [6.74, 10.34, 22.42], [0.31, 7.36, 21.45], [1.01, 10.41, 21.02], [3.82, 7.49, 20.98], [3.23, 6.86, 33.21], [4.82, 2.78, 31.98], [2.99, 4.62, 32.0], [5.91, 5.73, 31.3], [4.79, 8.46, 30.38], [2.97, 6.7, 30.25], [3.94, 3.82, 29.3], [4.97, 6.62, 28.38], [6.85, 4.81, 28.39], [1.97, 5.74, 27.51], [4.88, 4.75, 26.5], [6.89, 6.72, 26.5], [3.96, 7.79, 25.61], [4.84, 2.94, 24.61], [3.05, 4.68, 24.62], [5.85, 5.93, 23.65], [1.08, 4.72, 23.01], [2.84, 6.61, 22.98], [3.91, 3.84, 21.6], [5.7, 6.37, 19.81], [7.0, 4.73, 21.23], [3.23, 14.51, 33.21], [4.82, 10.44, 31.98], [2.99, 12.27, 32.0], [5.91, 13.38, 31.3], [4.79, 0.8, 30.38], [2.97, 14.35, 30.25], [3.94, 11.47, 29.3], [4.97, 14.28, 28.38], [6.85, 12.46, 28.39], [1.97, 13.39, 27.51], [4.88, 12.41, 26.5], [6.89, 14.37, 26.5], [3.9, 15.18, 25.61], [4.86, 10.62, 24.45], [3.07, 12.38, 24.5], [5.86, 13.28, 23.41], [1.03, 12.66, 22.46], [2.89, 14.16, 22.66], [3.91, 11.48, 21.1], [4.03, 0.12, 20.98], [7.23, 12.23, 20.71]], "relaxed_positions_A": [[0.0, 1.27, 7.11], [1.96, 0.03, 8.27], [1.96, 2.52, 8.27], [3.91, 3.83, 9.19], [1.96, 1.28, 10.47], [3.91, 15.3, 11.54], [3.92, 2.56, 11.54], [1.96, 3.83, 12.66], [0.0, 1.28, 13.79], [1.94, 15.28, 14.9], [1.97, 2.57, 14.94], [3.92, 3.82, 16.1], [1.98, 1.22, 17.13], [0.02, 15.26, 18.35], [0.1, 2.5, 18.24], [1.87, 4.08, 19.32], [0.0, 6.38, 7.11], [1.96, 5.13, 8.27], [1.96, 7.62, 8.27], [3.91, 8.93, 9.19], [1.96, 6.38, 10.47], [3.91, 5.09, 11.54], [3.92, 7.66, 11.54], [1.96, 8.93, 12.66], [0.0, 6.38, 13.79], [1.96, 5.1, 14.92], [1.94, 7.67, 14.92], [3.92, 8.93, 16.02], [1.93, 6.42, 17.17], [7.74, 5.13, 18.24], [7.82, 7.68, 18.36], [2.13, 8.83, 19.41], [0.0, 11.48, 7.11], [1.96, 10.23, 8.27], [1.96, 12.72, 8.27], [3.91, 14.03, 9.19], [1.96, 11.48, 10.47], [3.91, 10.2, 11.54], [3.92, 12.76, 11.54], [1.96, 14.03, 12.66], [0.0, 11.48, 13.79], [1.95, 10.2, 14.96], [1.95, 12.74, 14.9], [3.9, 14.01, 16.04], [1.95, 11.46, 17.22], [7.85, 10.24, 18.47], [7.84, 12.75, 18.29], [1.91, 13.79, 19.75], [3.92, 1.27, 7.11], [5.87, 0.03, 8.27], [5.87, 2.52, 8.27], [7.83, 3.83, 9.19], [5.87, 1.28, 10.47], [7.83, 15.3, 11.54], [0.0, 2.56, 11.54], [5.87, 3.83, 12.66], [3.91, 1.28, 13.79], [5.88, 15.29, 14.92], [5.87, 2.55, 14.92], [-0.0, 3.82, 16.04], [5.91, 1.23, 17.18], [3.89, 15.3, 18.22], [3.95, 2.52, 18.33], [6.02, 3.53, 19.43], [3.92, 6.38, 7.11], [5.87, 5.13, 8.27], [5.87, 7.62, 8.27], [7.83, 8.93, 9.19], [5.87, 6.38, 10.47], [7.83, 5.09, 11.54], [0.0, 7.66, 11.54], [5.87, 8.93, 12.66], [3.91, 6.38, 13.79], [5.86, 5.08, 14.93], [5.89, 7.67, 14.91], [7.81, 8.97, 16.14], [5.87, 6.41, 17.14], [3.93, 5.13, 18.3], [3.97, 7.66, 18.23], [5.85, 9.08, 19.64], [3.92, 11.48, 7.11], [5.87, 10.23, 8.27], [5.87, 12.72, 8.27], [7.83, 14.03, 9.19], [5.87, 11.48, 10.47], [7.83, 10.2, 11.54], [0.0, 12.76, 11.54], [5.87, 14.03, 12.66], [3.91, 11.48, 13.79], [5.88, 10.21, 14.93], [5.87, 12.75, 14.96], [0.01, 14.02, 16.09], [5.87, 11.5, 17.24], [3.96, 10.2, 18.26], [3.82, 12.76, 18.31], [5.68, 14.11, 19.46], [7.14, 3.16, 33.16], [0.9, 14.39, 31.93], [6.9, 0.92, 31.95], [1.99, 2.03, 31.26], [0.87, 4.76, 30.34], [6.88, 3.0, 30.2], [0.02, 15.43, 29.26], [1.05, 2.92, 28.33], [2.93, 1.11, 28.35], [5.88, 2.04, 27.47], [0.96, 1.05, 26.45], [2.97, 3.02, 26.45], [-0.02, 3.93, 25.58], [0.89, 14.31, 24.54], [6.77, 0.92, 24.65], [1.92, 1.79, 23.66], [4.97, 1.21, 22.89], [6.7, 3.12, 22.8], [7.6, 0.17, 21.61], [0.5, 2.68, 21.05], [2.07, 1.25, 19.78], [7.14, 10.81, 33.16], [0.9, 6.74, 31.93], [6.9, 8.57, 31.95], [1.99, 9.68, 31.26], [0.87, 12.41, 30.34], [6.88, 10.65, 30.2], [0.02, 7.77, 29.26], [1.05, 10.58, 28.33], [2.93, 8.76, 28.35], [5.88, 9.69, 27.47], [0.96, 8.71, 26.45], [2.97, 10.68, 26.45], [7.83, 11.55, 25.47], [1.05, 6.92, 24.62], [6.9, 8.71, 24.53], [2.08, 9.73, 23.56], [5.19, 8.95, 22.55], [6.95, 10.6, 22.41], [0.24, 7.69, 21.66], [1.14, 10.71, 20.88], [3.88, 7.53, 21.01], [3.22, 6.99, 33.16], [4.82, 2.91, 31.93], [2.99, 4.74, 31.95], [5.91, 5.85, 31.26], [4.79, 8.58, 30.34], [2.96, 6.82, 30.2], [3.94, 3.95, 29.26], [4.96, 6.75, 28.33], [6.84, 4.94, 28.35], [1.97, 5.86, 27.47], [4.88, 4.88, 26.45], [6.88, 6.85, 26.45], [3.99, 7.86, 25.6], [4.85, 2.98, 24.64], [2.93, 4.83, 24.65], [5.9, 5.98, 23.63], [1.17, 4.71, 22.85], [2.89, 6.67, 22.93], [3.89, 3.94, 21.68], [5.73, 6.36, 19.81], [7.42, 5.11, 21.04], [3.22, 14.64, 33.16], [4.82, 10.56, 31.93], [2.99, 12.4, 31.95], [5.91, 13.51, 31.26], [4.79, 0.93, 30.34], [2.96, 14.48, 30.2], [3.94, 11.6, 29.26], [4.96, 14.4, 28.33], [6.84, 12.59, 28.35], [1.97, 13.52, 27.47], [4.88, 12.53, 26.45], [6.88, 14.5, 26.45], [3.86, 15.31, 25.59], [4.9, 10.65, 24.39], [3.09, 12.45, 24.5], [5.86, 13.42, 23.53], [1.13, 12.72, 22.54], [2.94, 14.25, 22.61], [4.04, 11.53, 21.16], [4.02, 0.29, 20.95], [7.22, 12.48, 20.75]], "largest_force_eV_per_A": 0.079}, "notes_on_the_results": {"warnings": ["The joined cell has rearranged, moving an atom of Ru in LaRu₂ by 1.6 Å, and another search could end elsewhere.", "The crystals have begun to react or mix, and the values include that. These atoms have lost at least half of their shortest bonds to their own crystal, and are bonded to the other: 1 Ru of LaRu₂ (from Ru to Sb) and 1 Ru of LaRu₂ (from Ru to Ni)."]}, "run_times": ["structure search with the learned potential PET-MAD and D3 (180 atoms): 505 s on 16 vCPUs (AMD EPYC).", "r²SCAN+rVV10 relaxation of a slab in our DFT code, 9 runs (84 to 180 atoms): 59 to 3,492 s each on 16 vCPUs (AMD EPYC, Intel Xeon).", "r²SCAN+rVV10 single point of a slab in our DFT code, 7 runs (84 to 180 atoms): 62 to 721 s each on 16 vCPUs (AMD EPYC, Intel Xeon)."]}